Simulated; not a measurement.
{"formula": "MgSb6S8I4", "space_group": "P-1", "property": "Mössbauer parameters", "of": {"nucleus": "121Sb"}, "method": {"name": "r²SCAN+rVV10", "program": "dft", "known_error": "In our tests its isomer shifts missed 16 measured ones by 0.5 mm/s on average, and its quadrupole couplings missed 83 measured ones of various elements, three of them Sb's, by 10% in the median."}, "notes": ["The parameters are for atoms at rest. Velocities are for the γ ray of 37.13 keV. The coupling is eQVzz, for the ground level's tabulated quadrupole moment Q of −543 mb (Stone, IAEA, INDC(NDS)-0833, 2021). A site's number counts its element's sites in the structure's order.", "The isomer shift is against InSb, from the density at the nucleus by a straight line that is fitted to the measured shifts of 16 sites. In our tests that line put InSb itself at +0.47 mm/s, and not at zero. How well it ranks similar crystals hasn't been tested.", "Spin–orbit coupling is left out, which can move the gradients at and beside Sb and I. In our tests it moved some heavy elements' by next to nothing, and Bi's in Bi₂Se₃ by over half.", "The remaining notes are on the crystal's structure and ground state.", "The gap in r²SCAN+rVV10 is typically 20 to 30% too narrow, by our tests.", "With spin–orbit coupling a gap in r²SCAN+rVV10 is usually too narrow, so it needn't be nearer the real one than the gap without."], "structure": {"cell": {"a": 7.366, "b": 8.777, "c": 8.829, "alpha": 89.66, "beta": 108.52, "gamma": 95.7}, "sites": [["Mg", "1a", 0, 0, 0], ["Sb", "2i", 0.2211, 0.2896, 0.7905], ["Sb", "2i", 0.2389, 0.9315, 0.4324], ["Sb", "2i", 0.2447, 0.6465, 0.1437], ["S", "2i", 0.0862, 0.0049, 0.7318], ["S", "2i", 0.0841, 0.3025, 0.025], ["S", "2i", 0.0918, 0.6429, 0.3868], ["S", "2i", 0.3358, 0.9334, 0.1808], ["I", "2i", 0.3487, 0.6619, 0.8384], ["I", "2i", 0.3535, 0.2882, 0.4649]], "relaxed_in": "r²SCAN+rVV10", "starting_structure": "a guess, made by putting other elements into another crystal's structure, and relaxing or resizing it with learned potentials"}, "values": {"sites": {"Sb1": {"isomer_shift_mm_per_s": -5.69, "quadrupole_coupling_mm_per_s": 9.6, "Vzz_1e21_V_per_m2": -21.9, "asymmetry": 0.08, "Vzz_axis": "at 30° to its shortest bond (to S)"}, "Sb2": {"isomer_shift_mm_per_s": -5.89, "quadrupole_coupling_mm_per_s": 8.82, "Vzz_1e21_V_per_m2": -20.1, "asymmetry": 0.11, "Vzz_axis": "at 36° to its shortest bond (to S)"}, "Sb3": {"isomer_shift_mm_per_s": -5.94, "quadrupole_coupling_mm_per_s": 8.75, "Vzz_1e21_V_per_m2": -20.0, "asymmetry": 0.13, "Vzz_axis": "at 32° to its shortest bond (to S)"}}, "mean_isomer_shift_mm_per_s": -5.84}, "ground_state": {"method": "r²SCAN+rVV10", "program": "dft", "energy_above_hull_meV_per_atom": 0, "magnetic_order": "none"}, "notes_on_the_results": {"notes": ["By Löwdin's projections, Sb1's valence shell holds 1.86 s and 2.43 p electrons, of which the p orbital along the axis of Vzz holds 0.93 electrons, and the two across it 0.75 each on average; Sb2's valence shell holds 1.87 s and 2.40 p electrons, of which the p orbital along the axis of Vzz holds 0.91 electrons, and the two across it 0.74 each on average; Sb3's valence shell holds 1.87 s and 2.40 p electrons, of which the p orbital along the axis of Vzz holds 0.91 electrons, and the two across it 0.75 each on average. These counts move charge from anions to cations, so they compare only between sites with like neighbours, and to about 0.03 electron. In our tests an imbalance of under 0.2 electron followed the gradient poorly. In a few test crystals an s electron was worth about −19 mm/s of shift, and a p electron +1."]}, "run_times": {"this_property": ["r²SCAN+rVV10 single point with electric field gradients (19 atoms, 72 k-points): 22 s on 16 vCPUs (Intel Xeon).", "r²SCAN+rVV10 single point (19 atoms, 72 k-points): 79 s on 16 vCPUs (Intel Xeon).", "Together these used 27 vCPU-minutes."]}}